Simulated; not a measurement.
{"series": "The Ti adatom on TiSi (FeB type)", "what_changes": "the face", "about": "These values are gathered from the members' own records, and the series may have further members that aren't given here. A pair of members is compared in the methods that have both. The methods disagree on it if two put it in opposite orders, each by more than any stated margin, and it's otherwise too close to tell if one is within that margin. Signs are counted likewise. A percentage is null where the mean size is within the margin. Agreement between methods doesn't show that they're right.", "quantities": [{"quantity": "its migration barrier in the easiest direction, in eV", "methods_and_checks": ["Plane-wave DFT, on the structures of each member's meta-GGA, which began from a learned potential's search. PBEsol and RPBE are single points. A migration barrier is the highest saddle of the lowest route found on which the defect advances without end, over the lowest form that has the same atoms, which needn't lie on that route. The faces are bare and relaxed, and are ideal cuts unless a note says otherwise. A plane's energy here is the mean of an ideal cut's two sides, so a single face of another plane can be lower. This method missed its lab check. The main method differed from 11 measured barriers of a metal's own adatom, on faces of Al, Cu, Ir, Rh and W, by 22% on average (9 too high), and gave no value for 1 more. Our limit for passing is 20%. Vacancies, formation energies and compounds' faces are unchecked."], "members": [{"note": "Its cell has 96 sites. In r²SCAN the Ti adatom on (001) rests at 0 K as Ti on Si's site and Si adatom, which is 0.20 eV lower, and its barrier counts from there. From the route's own lowest form its barrier is 0.23 eV in r²SCAN. Some of its structures, but not all, have moments on the slab's held underside, and their magnetism lowers them by up to 0.39 eV in r²SCAN. So that much of its energies' differences may not be the defect's own. The search found other magnetic states, lower by up to 0.39 eV in r²SCAN, 0.10 eV in PBEsol and 0.16 eV in RPBE. Their energies are used, but their structures weren't relaxed again. r²SCAN tends to overstate metals' magnetism. In r²SCAN the Si adatom on (001) forms for under 0.15 eV, so in equilibrium this face wouldn't stay as it was cut.", "r²SCAN": 0.43, "PBEsol": 0.48, "RPBE": 0.5}, {"note": "Its cell has 192 sites. In r²SCAN the Ti adatom on (010) rests at 0 K as Ti on Si's site and Si adatom, which is 0.61 eV lower, and its barrier counts from there. The search found other magnetic states, lower by up to 0.34 eV in r²SCAN and 0.12 eV in RPBE. Their energies are used, but their structures weren't relaxed again. r²SCAN tends to overstate metals' magnetism. In r²SCAN the Si adatom on (010) forms for under 0.15 eV, so in equilibrium this face wouldn't stay as it was cut.", "r²SCAN": 1.12, "PBEsol": 1.19, "RPBE": 1.07}]}, {"quantity": "its activation energy in the easiest direction, with its effective formation from the bulk at the exact composition, in eV", "methods_and_checks": ["Plane-wave DFT, on the structures of each member's meta-GGA, which began from a learned potential's search. PBEsol and RPBE are single points. A migration barrier is the highest saddle of the lowest route found on which the defect advances without end, over the lowest form that has the same atoms, which needn't lie on that route. The faces are bare and relaxed, and are ideal cuts unless a note says otherwise. A plane's energy here is the mean of an ideal cut's two sides, so a single face of another plane can be lower. This method missed its lab check. The main method differed from 11 measured barriers of a metal's own adatom, on faces of Al, Cu, Ir, Rh and W, by 22% on average (9 too high), and gave no value for 1 more. Our limit for passing is 20%. Vacancies, formation energies and compounds' faces are unchecked."], "members": [{"member": "(001)", "note": "Its cell has 96 sites. In r²SCAN the Ti adatom on (001) rests at 0 K as Ti on Si's site and Si adatom, which is 0.20 eV lower, and its barrier counts from there. From the route's own lowest form its barrier is 0.23 eV in r²SCAN. Some of its structures, but not all, have moments on the slab's held underside, and their magnetism lowers them by up to 0.39 eV in r²SCAN. So that much of its energies' differences may not be the defect's own. The search found other magnetic states, lower by up to 0.39 eV in r²SCAN, 0.10 eV in PBEsol and 0.16 eV in RPBE. Their energies are used, but their structures weren't relaxed again. r²SCAN tends to overstate metals' magnetism. In r²SCAN the Si adatom on (001) forms for under 0.15 eV, so in equilibrium this face wouldn't stay as it was cut.", "r²SCAN": 1.94, "PBEsol": 2.05, "RPBE": 1.94}, {"member": "(010)", "note": "Its cell has 192 sites. In r²SCAN the Ti adatom on (010) rests at 0 K as Ti on Si's site and Si adatom, which is 0.61 eV lower, and its barrier counts from there. The search found other magnetic states, lower by up to 0.34 eV in r²SCAN and 0.12 eV in RPBE. Their energies are used, but their structures weren't relaxed again. r²SCAN tends to overstate metals' magnetism. In r²SCAN the Si adatom on (010) forms for under 0.15 eV, so in equilibrium this face wouldn't stay as it was cut.", "r²SCAN": 2.12, "PBEsol": 2.14, "RPBE": 2.05}, {"member": "(101)"}, {"member": "(110)"}, {"member": "(110), in a rearranged cut"}]}]}